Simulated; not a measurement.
{"formula": "V6CrMn", "space_group": "Amm2", "property": "surface energy and work function", "of": {"face": "(0 0 1)", "terminations": ["V, with V2Cr at 0.09 Å beneath it as cut", "V, with V2Mn at 0.08 Å beneath it as cut"]}, "method": {"name": "r²SCAN on a slab", "program": "dft"}, "notes": ["The cut breaks 40.3 V–V (2.51 to 2.96 Å), 8.1 Cr–Mn (2.96 Å), 8.1 V–Cr (2.56 Å) and 8.1 V–Mn (2.55 Å) bonds per nm², for the two new faces together.", "The slab's two sides differ, so its energy and stress are their means, and any pair of numbers is in the order of the terminations.", "The slab is bare and stoichiometric. A learned potential (PET-OMat) chose its cut and starting positions, from which r²SCAN relaxed it, with its middle held.", "The remaining notes are on the crystal's structure and ground state.", "r²SCAN puts the magnetic metals Cr, Fe and Co too low in energy beside many of their compounds, so one that has been made can seem unstable, most of all where that element is among its competing phases.", "r²SCAN can give a metal moments that are too large, or that the real one lacks, and can choose the wrong order."], "caution": "Some of these results are doubtful; see the notes after them.", "structure": {"cell": {"a": 4.175, "b": 5.946, "c": 8.347}, "sites": [["V", "2a", 0, 0, 0], ["V", "2b", 0.5, 0, 0.2304], ["V", "4d", 0, 0.2458, 0.7406], ["V", "4e", 0.5, 0.2448, 0.4893], ["Cr", "2a", 0, 0, 0.4893], ["Mn", "2b", 0.5, 0, 0.7401]], "relaxed_in": "r²SCAN", "starting_structure": "a calculated one from the Alexandria database", "slab": {"atoms": 24, "thickness_A": 12.5, "surface_cell": {"a": 4.18, "b": 5.95, "gamma": 90.0}}}, "values": {"mean_surface_energy_J_per_m2": null, "work_function_eV": null}, "ground_state": {"method": "r²SCAN", "program": "dft", "energy_above_hull_meV_per_atom": 30, "magnetic_order": "ferrimagnetic"}, "notes_on_the_results": {"notes": ["The slab, or the cell that it's set against, may not have kept the crystal's state of spins and orbitals. So its figures are unreliable, and none is given as a value."], "on_the_method": {"known_error": "None applies, since it gives no value."}}, "run_times": {"this_property": ["The learned potential PET-OMat, first guess at the structure, which DFT may not use (8 atoms): 11 s on 4 vCPUs (AMD EPYC).", "The learned potential PET-OMat, screening and relaxations of candidate slabs, 3 runs (at most 96 atoms): from 22 s (1 face) to 2.5 min (12 faces) on 16 vCPUs, summing to 4.0 min.", "r²SCAN relaxation in a fixed cell, 5 runs (24 atoms, spin-polarised, cell with vacuum): from 80 s (63 k-points, 7 steps) to 3.3 min (63 k-points, 6 steps) on 16 vCPUs, summing to 11 min.", "r²SCAN single point, 8 runs (spin-polarised): from 27 s (8 atoms, 1,936 k-points) to 3.3 min (24 atoms, 143 k-points, cell with vacuum) on 16 vCPUs, summing to 12 min.", "Together these used 7.1 vCPU-hours.", "These runs were for 5 cuts of its faces together."]}}